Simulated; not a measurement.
{"series": "Films of PtCd (space group P4/mmm) with diffuse faces", "what_changes": "the face and the current's direction", "about": "These values are gathered from the members' own records, and the series may have further members that aren't given here. A pair of members is compared in the methods that have both. The methods disagree on it if two put it in opposite orders, each by more than any stated margin, and it's otherwise too close to tell if one is within that margin. Signs are counted likewise. A percentage is null where the mean size is within the margin. Agreement between methods doesn't show that they're right.", "quantities": [{"quantity": "the resistivity at 10 nm and 295 K, in µΩ cm", "methods_and_checks": ["Plane-wave PAW DFT, on perfect crystals, each at its functional's own 0 K lattice. Each film or square line is a flawless single crystal at 295 K, with the bulk's bands, and with walls that are assumed to scatter every electron diffusely. Grain boundaries, liners, surface states and confinement are left out, so the narrowest widths only show that model's limit. It's solved in the relaxation-time approximation, in which each state takes the transport time of the nearest patch of the Fermi surface in the bulk's full Boltzmann solution for scattering by phonons. A mean is over 192 evenly spread orientations, as for long grains in series. This model passed its lab check on elemental metals' films. With diffuse faces the main method differed from 16 measured rises in resistivity of thin single-crystal films, of 6 elemental metals and nearly all from one laboratory, by 39% on average (12 too low), where our limit for passing is 50%, and gave about half of the one magnet's. It differed from 12 less certain values by a factor of 1.5 on average. An earlier study of this model missed a stricter limit on more films. Lines are unchecked. No compound has a firm check. The indices count a conventional cell whose a, b and c are 2.98, 2.98 and 3.84 Å."], "members": [{"member": "(001), with the current along [100]", "r²SCAN": 13.4, "PBEsol": 12.7, "RPBE": 15.2, "r²SCAN with spin–orbit coupling": 14.0}, {"member": "(001), with the current at right angles to [100]", "r²SCAN": 13.4, "PBEsol": 12.7, "RPBE": 15.2, "r²SCAN with spin–orbit coupling": 14.0}, {"member": "(100), with the current along [010]", "r²SCAN": 13.3, "PBEsol": 12.5, "RPBE": 15.0, "r²SCAN with spin–orbit coupling": 14.5}, {"member": "(100), with the current at right angles to [010]", "r²SCAN": 7.84, "PBEsol": 7.48, "RPBE": 8.62, "r²SCAN with spin–orbit coupling": 8.48}, {"member": "(110), with the current along [001]", "r²SCAN": 6.03, "PBEsol": 5.78, "RPBE": 6.77, "r²SCAN with spin–orbit coupling": 6.67}, {"member": "(110), with the current at right angles to [001]", "r²SCAN": 8.27, "PBEsol": 7.94, "RPBE": 9.48, "r²SCAN with spin–orbit coupling": 8.95}, {"member": "(101), with the current along [010]", "r²SCAN": 10.8, "PBEsol": 10.3, "RPBE": 12.4, "r²SCAN with spin–orbit coupling": 11.9}, {"member": "(101), with the current at right angles to [010]", "r²SCAN": 7.78, "PBEsol": 7.27, "RPBE": 8.74, "r²SCAN with spin–orbit coupling": 8.44}, {"member": "(111), with the current along [1-10]", "r²SCAN": 9.49, "PBEsol": 9.1, "RPBE": 10.9, "r²SCAN with spin–orbit coupling": 10.1}, {"member": "(111), with the current at right angles to [1-10]", "r²SCAN": 7.15, "PBEsol": 6.8, "RPBE": 8.05, "r²SCAN with spin–orbit coupling": 7.9}], "agreement": {"margin": 0.09, "all methods": {"on_each_member's_sign": {"agree": 10, "disagree": 0}, "on_each_pair's_order": {"agree": 41, "disagree": 3, "too_close_to_tell": 1}}, "PBEsol against r²SCAN": {"on_each_member's_sign": {"agree": 10, "disagree": 0}, "on_each_pair's_order": {"agree": 43, "disagree": 0, "too_close_to_tell": 2}, "mean_difference": -0.489, "mean_absolute_difference_as_percent_of_the_mean_size": 5.0, "mean_absolute_difference_in_changes_between_members_as_percent_of_their_mean_size": 6.7}, "RPBE against r²SCAN": {"on_each_member's_sign": {"agree": 10, "disagree": 0}, "on_each_pair's_order": {"agree": 43, "disagree": 0, "too_close_to_tell": 2}, "mean_difference": 1.29, "mean_absolute_difference_as_percent_of_the_mean_size": 13.2, "mean_absolute_difference_in_changes_between_members_as_percent_of_their_mean_size": 15.4}, "r²SCAN with spin–orbit coupling against r²SCAN": {"on_each_member's_sign": {"agree": 10, "disagree": 0}, "on_each_pair's_order": {"agree": 41, "disagree": 2, "too_close_to_tell": 2}, "mean_difference": 0.748, "mean_absolute_difference_as_percent_of_the_mean_size": 7.7, "mean_absolute_difference_in_changes_between_members_as_percent_of_their_mean_size": 6.6}}}]}